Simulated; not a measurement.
{"formula": "SnBF4", "space_group": "P2_1/c", "property": "relaxed structure and formation energy", "method": {"name": "r²SCAN", "program": "dft", "known_error": "On layered and molecular crystals in our tests, it missed measured formation enthalpies by 0.09 eV per atom on average, and without dispersion forces made volumes 4% too large. Its competing phases and elements may have used any of our builds. Put on one zero, their energies agreed within 0.13 meV per atom in nine of ten, but about one magnetic run in fifty ended in another state."}, "notes": ["DFT took every step of the relaxation. No distortion of lower symmetry was looked for, except any that an order of spins or orbitals brings, so the crystal may be unstable against one.", "The values with spin–orbit coupling rest on a further run, with no atom moved. All the others leave it out.", "The hull is built from a list of measured and predicted phases of these elements, in the same method. Most of those were relaxed by a learned potential and then loosely by DFT, which in a few left the potential's cell as it was.", "A label such as F1 counts that element's sites, in the structure's order.", "Our list of phases has no other structure of this formula, so none was compared.", "Its two gaps alone don't show whether spin–orbit coupling has inverted the bands."], "caution": "Some of these results are doubtful; see the notes after them.", "values": {"formation_energy_eV_per_atom": -2.56, "energy_above_hull_meV_per_atom": 78, "cohesive_energy_eV_per_atom": 4.72, "band_gap_eV": 0.0, "states_at_fermi_level_per_eV_per_atom": 0.01, "unenhanced_sommerfeld_coefficient_mJ_per_K2_per_mol_of_atoms": 0.02, "density_g_per_cm3": 4.28, "volume_Å3_per_atom": 13.29, "magnetic_order": "none", "formation_energy_with_spin_orbit_eV_per_atom": -2.558, "band_gap_with_spin_orbit_eV": 0.22, "dimensions_of_bonding": 2, "is_polar": false, "nearest_neighbours_Å": {"B–F": 1.38, "Sn–F": 2.37}, "neighbours": {"Sn": "4 F (1 at 2.37, 2 at 2.65 and 1 at 2.75 Å) [SnF₄, all to one side, with angles of 62 to 149°; 2 more F at 3.11 to 3.20 Å]", "B": "4 F (1 at 1.38, 2 at 1.40 and 1 at 1.43 Å)", "F1": "1 B at 1.40 Å and 1 Sn at 2.75 Å (B–F–Sn 122°)", "F2": "1 B at 1.40 Å and 1 Sn at 2.65 Å (B–F–Sn 152°)", "F3": "1 B at 1.43 Å and 1 Sn at 2.37 Å (B–F–Sn 124°)", "F4": "1 B at 1.38 Å and 1 Sn at 2.65 Å (B–F–Sn 159°)"}, "shortest_distances_of_other_pairs_Å": {"Sn–Sn": 3.13}, "lowest_mixture_of_other_formulas": [{"formula": "Sn(BF4)2", "space_group": "C2/m", "share_of_atoms": 0.917, "formation_energy_eV_per_atom": -2.878, "structure_is_from": "Alexandria"}, {"formula": "Sn", "share_of_atoms": 0.083}], "energy_above_that_mixture_meV_per_atom": 78}, "structure": {"cell": {"a": 6.702, "b": 5.687, "c": 8.822, "beta": 108.41}, "sites": [["Sn", "4e", -0.0014, 0.0643, 0.172], ["B", "4e", 0.3788, 0.52, 0.1507], ["F", "4e", 0.278, 0.1783, 0.5681], ["F", "4e", 0.2906, 0.7783, 0.5648], ["F", "4e", 0.3406, 0.526, 0.3015], ["F", "4e", 0.4066, 0.0133, 0.3229]], "relaxed_in": "r²SCAN", "before_relaxation": {"source": "a calculated one from the Alexandria database", "space_group": "P2_1/c", "cell": {"a": 7.196, "b": 6.23, "c": 10.139, "beta": 117.74}, "sites": [["Sn", "4e", 0.0339, 0.1561, 0.2536], ["B", "4e", 0.345, 0.6305, 0.1165], ["F", "4e", 0.2494, 0.0645, 0.5446], ["F", "4e", 0.2532, 0.6939, 0.5163], ["F", "4e", 0.3055, 0.6592, 0.2416], ["F", "4e", 0.438, 0.1261, 0.3333]]}}, "notes_on_the_results": {"notes": ["The states at the Fermi level are averaged over about 0.1 eV. The mesh of k-points doesn't resolve so few, so they and the Sommerfeld coefficient are only rough.", "In a separate calculation of its elastic constants at 0 K, a strain lowered the structure's energy, so it came out mechanically unstable. These values are for it undistorted.", "The crystal's relaxation moved far from the starting structure.", "Through its 4 F, Sn shares corners with 4 B. Through its 4 F, B shares corners with 4 Sn.", "The strongest bonds, judged by their lengths, form layers, and the shortest contact between those is F–F at 2.72 Å.", "Started from a learned potential's guess instead, DFT ends with 24 of the 24 atoms over 0.15 Å from the places that are given, by up to 0.81 Å for F, in a cell that is strained by up to 11%. That is 158 meV higher for all 24 atoms together, though on another k-mesh.", "The formation energy is relative to grey Sn, α-rhombohedral B and F₂ molecules.", "No moments survive from a start with parallel spins.", "Any gap is under 0.05 eV, as the valence and conduction bands touch or nearly do. They are at most 0.02 eV apart.", "Its bands, in r²SCAN, touch or overlap only slightly, and that functional can close a real gap."]}, "run_times": {"relaxation_and_ground_state": ["The learned potential PET-MAD, first guess at the structure, which DFT may not use (24 atoms): 18 s on 4 vCPUs (Intel Xeon).", "r²SCAN single point, 3 runs (24 atoms): from 11 s (36 k-points, light settings) to 42 s (24 k-points, spin-polarised) on 4 vCPUs, summing to 92 s.", "r²SCAN single point (24 atoms, 36 k-points, spin-polarised, light settings): 5 s on 16 vCPUs (AMD EPYC).", "r²SCAN relaxation, 6 runs (24 atoms): from 8 s (24 k-points, 9 steps) to 37 s (96 k-points, 9 steps) on 16 vCPUs, summing to 2.4 min.", "r²SCAN single point with band energies, 4 runs (24 atoms, 72 k-points): from 7 s (bands at 14 k-points) to 28 s (bands at 145 k-points) on 16 vCPUs, summing to 58 s.", "r²SCAN single point with density of states (24 atoms, 80 k-points, 640-point k-mesh for the density of states): 22 s on 16 vCPUs (Intel Xeon).", "r²SCAN+SOC single point with density of states (24 atoms, 80 k-points, 640-point k-mesh for the density of states): 92 s on 16 vCPUs (Intel Xeon).", "r²SCAN+SOC single point with band energies, 2 runs (24 atoms, 80 k-points): 17 s (bands at 14 k-points) and 24 s (with a search for the band edges over many further k-points) on 16 vCPUs.", "Together these used 1.7 vCPU-hours."]}}